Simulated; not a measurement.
{"what": "The passage of one Cu atom through monolayer h-BN with a six-atom hole (one ring).", "series": ["Metals through monolayer h-BN with a six-atom hole (one ring) (the metal changes)", "Cu through openings in monolayer h-BN (the opening changes)", "Cu through sheets with a six-atom hole (one ring) (the sheet changes)"], "method": "Plane-wave PAW DFT in our DFT code, with a smooth cutoff about 510 eV, Gaussian smearing of 0.01 eV, a dipole correction and a search for lower electronic states at each minimum and top. Structures, and every value that names no other method, are from r²SCAN+rVV10 on Γ alone, at its own lattice constant. The values of HSE06+rVV10, rev-vdW-DF2, RPBE are single points at those structures, and not their own minima or saddles. HSE06's rVV10 has our DFT code's own fitted damping. RPBE has no dispersion. The periodic cell is neutral, with one guest, and the sheet free-standing, with no substrate, metal film or field. Energies are static, with no zero-point or thermal terms, and with collinear spin and no spin–orbit coupling.", "search": "The learned potential PET-MAD-S 1.6 proposed the structures: it dropped the atom on up to ten spots of each face (or of one, where they're alike) and put it at 16 random places in the sheet, all within 3.5 Å of the defect's middle. The minima and tops given here were then relaxed in r²SCAN+rVV10, with every atom free and the cell fixed, the tops by a climbing elastic band. The atom was also dropped into the widest channel in r²SCAN+rVV10 itself. The path is the lowest over all those hops, which may be joined through copies by symmetry. Hops that looked far lower than the highest weren't climbed. No path was tried on which the atom stays behind in place of one of the sheet's, so a lower route may exist.", "lab_check": "The barriers are unchecked, as we found no measured one for a metal's passage through a known opening. Against related measurements, mostly on supported sheets or bulk crystals, r²SCAN+rVV10 missed two of our marks. Taking a top under the free atom's energy plus 0.3 eV as passable, it gave 4 of 5 reported outcomes (3 of them inferred with DFT's help), but not the only one that was blocked, Au at bilayer silica. For K on graphene it gave a binding 46% (0.46 eV) stronger, and a height just over 7% lower, than those on graphite, against marks of 25% and 7%. It met our marks on 6 bond lengths in graphene's holes (1.2% off on average; 4 are EXAFS fits of N-doped carbon powders) and on adatoms' sites and magnetism (5 of 6 right, but not Co's site).", "known_errors": "The search can miss a lower path or minimum. A second one, with other random starts and twice the effort, moved 5 of 58 random cases' barriers by over 0.1 eV: one down by 0.4 eV (53%), and four up by 8 to 14%. Another learned potential led DFT to a barrier over 0.1 eV lower in 2 of 27 (by 4 to 5%), and to such a deeper minimum in 1 of 28 (by 7% of its binding). Cells about twice as large moved 10 barriers by 0.05 eV on average (1.5% of their mean, but 45% of the smallest), and their binding energies by up to 7%, though the cases that depend most on the k-mesh weren't among them. In 4 cases VASP, on the same structures, differed by up to 0.02 eV in the barrier (at most 8%) and up to 0.13 eV in the binding energy (29% of that one).", "definitions": "A minimum counts if the guest has pulled none of the sheet's atoms from its place and lies within 4.3 Å of the defect's axis, or else only where no other was found. A landing is the lowest such one that an atom dropped from that side relaxed into, which can lie within the sheet, or at which the proposed paths stopped at over 0.5 Å from the middle on that side, if the way from there has the same top. A barrier is the path's top over that landing, so it leaves out the energy to get away again afterwards. The binding energy is the free atom's and the empty sheet's, less that of the deepest minimum that counts, which needn't lie on the path. A height is over the sheet's middle plane, as that lies about the atom. The solid metal is fcc Cu.", "empty_sheet": {"cell": "B33N33", "unstrained_lattice_constant_A": 2.499, "faces_are_alike": true, "widest_straight_channel_radius_to_the_nuclei_A": 2.84, "buckling_A": 0.01, "cell_moment_muB": {"r²SCAN+rVV10": 0.0, "HSE06+rVV10": 0.0, "rev-vdW-DF2": 0.0, "RPBE": 0.0}, "highest_filled_and_lowest_empty_level_from_the_upper_vacuum_eV": {"r²SCAN+rVV10": [-5.41, -2.42], "HSE06+rVV10": [-6.14, -2.23]}, "about": "This is the lowest form that was found from starts near the plain cut. One whose atoms have hopped to other sites could be lower.", "largest_move_as_the_opening_relaxed_A": 0.33}, "free_atom_moment_muB": {"r²SCAN+rVV10": 1.0, "HSE06+rVV10": 1.0, "rev-vdW-DF2": 1.0, "RPBE": 1.0}, "outcome": "From above the atom relaxes as far as it does from below, so no barrier was found on the way in. What holds it back is the depth of its minimum. In r²SCAN+rVV10 the opening holds the atom 3.6 eV more tightly than the perfect sheet does, so getting away costs more than passing.", "energies": {"barrier_from_above_eV": {"r²SCAN+rVV10": 0.0}, "binding_energy_eV": {"r²SCAN+rVV10": 4.14, "HSE06+rVV10": 3.72, "rev-vdW-DF2": 3.8, "RPBE": 3.34}, "deepest_minimum_over_the_solid_metal_eV": {"r²SCAN+rVV10": 0.0}, "deepest_minimum_over_an_adatom_on_the_perfect_sheet_eV": {"r²SCAN+rVV10": -3.56, "HSE06+rVV10": -3.46, "rev-vdW-DF2": -3.45, "RPBE": -3.46}}, "agreement": {"binding_energy": "The 4 functionals span 0.80 eV (19% of r²SCAN+rVV10's value), and agree on the sign."}, "landing_from_above": {"height_A": -0.01, "nearest_neighbours_A": {"N": [1.96], "B": [2.0]}, "guest_hirshfeld_moment_muB": 0.43, "guest_bader_charge_e": 0.44, "largest_move_of_a_sheet_atom_A": 0.27, "cell_moment_muB": {"r²SCAN+rVV10": 1.0, "HSE06+rVV10": 1.0, "rev-vdW-DF2": 1.0, "RPBE": 1.0}, "highest_filled_and_lowest_empty_level_from_the_upper_vacuum_eV": {"r²SCAN+rVV10": [-4.22, -3.18], "HSE06+rVV10": [-4.9, -2.97]}}, "structures": {"about": "Cartesian positions in Å, from r²SCAN+rVV10, of the guest and of 24 of the sheet's atoms about its way.", "cell": [[14.996, 0.0, 0.0], [-7.498, 12.987, 0.0], [0.0, 0.0, 14.0]], "empty": ["B -1.15 3.59 0.00", "N 0.00 2.84 0.00", "N -1.25 5.06 0.00", "B 2.54 -2.80 0.00", "N 2.46 -1.42 0.00", "B 2.79 1.61 0.00", "N 3.77 0.70 0.00", "B 1.15 3.59 0.00", "N 2.49 2.91 0.01", "B 3.69 -0.80 0.00", "N -3.76 -3.61 0.00", "N -5.00 -1.45 0.00", "B -5.03 1.44 0.00", "N -3.77 0.70 0.00", "B -1.27 -5.08 0.00", "B -2.54 -2.80 0.00", "N -1.28 -3.61 0.00", "B -3.69 -0.80 0.00", "N -2.46 -1.42 0.00", "B -2.79 1.61 0.00", "B -3.77 3.64 -0.01", "N -2.49 2.91 -0.01", "B 0.00 -3.22 0.00", "N 1.28 -3.61 0.00"], "landing_from_above": ["Cu -1.14 0.05 -0.01", "B -1.20 3.56 -0.01", "N 0.00 2.83 -0.02", "N -1.25 5.04 0.00", "B 2.54 -2.81 0.01", "N 2.44 -1.42 0.01", "B 2.79 1.62 -0.01", "N 3.76 0.70 0.01", "B 1.15 3.59 -0.02", "N 2.48 2.92 -0.03", "B 3.68 -0.80 0.02", "N -3.74 -3.58 -0.01", "N -5.00 -1.43 0.01", "B -5.02 1.45 0.01", "N -3.78 0.73 0.00", "B -1.26 -5.08 -0.02", "B -2.52 -2.79 -0.01", "N -1.27 -3.59 -0.02", "B -3.73 -0.72 0.00", "N -2.47 -1.39 -0.01", "B -2.55 1.46 0.00", "B -3.75 3.60 0.00", "N -2.51 2.88 0.00", "B 0.02 -3.22 -0.01", "N 1.29 -3.62 0.01"]}, "run_times": ["relaxation with r²SCAN+rVV10 in our DFT code (2 atoms): 4 s on 8 vCPUs (AMD EPYC).", "starting structures, relaxed by the learned potential PET-MAD-S 1.6 (66 atoms): 75 s on 4 vCPUs (AMD EPYC).", "r²SCAN+rVV10 relaxations in our DFT code, with searches for lower electronic states, 22 runs (66 to 67 atoms): 25 to 105 s each on 16 vCPUs (AMD EPYC).", "a search for resting places and paths, by the learned potential PET-MAD-S 1.6 (67 atoms): 75 s on 8 vCPUs (Intel Xeon).", "single points in our DFT code, with searches for lower electronic states, by r²SCAN+rVV10, rev-vdW-DF2, RPBE, 3 runs (1 to 67 atoms): 37 to 68 s each on 16 vCPUs (AMD EPYC).", "HSE06+rVV10 single point in our DFT code, started from r²SCAN+rVV10's, with searches for lower electronic states, 3 runs (1 to 67 atoms): 18 to 22 s each on one H200.", "r²SCAN+rVV10 relaxation of the solid metal in our DFT code (1 atoms): 9 s on 8 vCPUs (AMD EPYC)."]}